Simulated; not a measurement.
{"formula": "RbAg2AuS2", "space_group": "C2/m", "property": "spin–orbit splittings at the band edges", "method": {"name": "r²SCAN with spin–orbit coupling", "program": "dft", "known_error": "In our tests on 11 semiconductors with no atom heavier than tellurium, r²SCAN's split-off energies were typically 5% under the measured ones (in Carrier and Wei, arXiv:cond-mat/0403409), while its gaps are usually too narrow, and its spin splittings have had only one test against measurement (Sakano et al., arXiv:1205.3005)."}, "notes": ["The bands, and so the gap, were made self-consistent with spin–orbit coupling, with no atom moved.", "The crystal has an inversion, which with time reversal keeps every level twofold, so no band's spins are split.", "Coordinates of k are in the reciprocal axes of the conventional cell.", "The remaining notes are on the crystal's structure and ground state.", "r²SCAN+rVV10 puts Cu's and Ag's filled d levels too high, so such a compound's gap is typically 0.6 to 1.1 eV too narrow, and can close."], "values": {"r²SCAN_gap_without_the_coupling_eV": 1.84, "r²SCAN_gap_with_the_coupling_eV": 1.76, "valence_top_at": "zone-boundary point k = (0, 0, 0.5)", "conduction_bottom_at": "near k = (0.04, 0, −0.1)", "valence_spin_splitting_meV": 0, "valence_spin_splitting_coefficient_α_eV_Å": 0, "conduction_spin_splitting_meV": 0, "conduction_spin_splitting_coefficient_α_eV_Å": 0}, "structure": {"cell": {"a": 10.365, "b": 5.764, "c": 5.318, "beta": 91.91}, "sites": [["Rb", "2a", 0, 0, 0], ["Ag", "4f", 0.25, 0.25, 0.5], ["Au", "2d", 0, 0.5, 0.5], ["S", "4i", 0.3366, 0, 0.1873]], "relaxed_in": "r²SCAN+rVV10", "starting_structure": "a guess, made by putting other elements into another crystal's structure, and relaxing or resizing it with learned potentials"}, "ground_state": {"method": "r²SCAN+rVV10", "program": "dft", "energy_above_hull_meV_per_atom": 20, "magnetic_order": "none"}, "notes_on_the_results": {"notes": ["Without the coupling, neither edge is a threefold level that lies clear of the other bands, so no split-off energy is given."]}, "run_times": {"this_property": ["r²SCAN single point, 2 runs (6 atoms): 6 s (72 k-points) and 16 s (256 k-points) on 4 vCPUs (Intel Xeon).", "r²SCAN single point with band energies, 4 runs (6 atoms, 72 k-points): from 9 s (bands at 20 k-points) to 15 s (bands at 116 k-points) on 4 vCPUs (Intel Xeon), summing to 43 s.", "r²SCAN+SOC single point with band energies (6 atoms, 72 k-points, with a search for the band edges over many further k-points): 13 s on 16 vCPUs (Intel Xeon).", "Together these used 7.8 vCPU-minutes."]}}